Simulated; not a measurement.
{"formula": "LaYRh4Ge4", "space_group": "P4/mmm", "property": "optical response and colour of a metal", "method": {"name": "r²SCAN", "program": "dft", "known_error": "In our tests on 21 metals, its reflectance near 633 nm missed the measured one by 4 percentage points in the median, but by 19 to 28 in copper, TiN and AuAl₂, and in an earlier test by 38 in VN."}, "notes": ["The spectrum is that of independent particles, without local fields or spin–orbit coupling. The free electrons' damping isn't calculated, but taken as 0.1 eV. The transitions between bands are smeared by 0.1 eV, and their lifetimes, which would smooth peaks and dips, are left out.", "A reflectance is a flat surface's at normal incidence, and the colour is that of its mirror reflection in daylight. They and ε are means over polarisations. The film is free-standing and has that mean ε, and the sunlight is AM1.5G. The sphere is far smaller than the wavelength, and a value for a range is a mean over photon energy.", "r²SCAN misplaces the f levels of La, so the transitions from or to them are unreliable.", "The lowest plasmon is taken as the first energy at which ε₁ rises through zero with an ε₂ under 2, or under 5 if that zero is sharp. The strongest peak of energy loss can lie far higher. Over 8 eV ε₁ often grazes zero, so the plasmon can be many eV wide, and another zero could have counted. Its energy hasn't been tested against measurement."], "values": {"unscreened_plasma_energy_of_free_electrons_eV": 3.82, "least_unscreened_plasma_energy_over_polarisations_eV": 3.28, "polarisation_of_plasmon_and_onset": "along c", "lowest_plasmon_eV": 14.36, "interband_onset_eV": null, "reflectance_percent": {"450 nm": 46, "550 nm": 45, "633 nm": 51, "650 nm": 51}, "permittivity_at_633_nm": {"ε1": 1.2, "ε2": 16}, "interband_ε2": {"0.5 eV": 53, "0.75 eV": 33, "1 eV": 30, "1.25 eV": 22, "1.5 eV": 18, "2 eV": 16, "3 eV": 10, "5 eV": 8.8}, "colour_CIELAB": {"L*": 74, "a*": 4, "b*": 2, "C*": 4}, "sunlight_absorbed_by_an_opaque_piece_percent": 46, "daylight_through_a_10_nm_film_percent": 31, "width_of_hyperbolic_range_eV": 0.0, "absorption_of_a_small_sphere_in_water_um2_per_um3": {"400 to 700 nm": 18, "700 to 1350 nm": 6.2}, "mean_interband_ε2_from_800_to_2500_nm": 29}, "structure": {"cell": {"a": 4.146, "c": 10.498}, "sites": [["La", "1a", 0, 0, 0], ["Y", "1d", 0.5, 0.5, 0.5], ["Rh", "4i", 0, 0.5, 0.2561], ["Ge", "2g", 0, 0, 0.3803], ["Ge", "2h", 0.5, 0.5, 0.1316]], "relaxed_in": "r²SCAN", "starting_structure": "a guess, made by putting other elements into another crystal's structure, and relaxing or resizing it with learned potentials"}, "ground_state": {"method": "r²SCAN", "program": "dft", "energy_above_hull_meV_per_atom": 1, "magnetic_order": "none"}, "notes_on_the_results": {"notes": ["The free electrons' plasma energy is 3.82 eV (3.3 across c and 4.7 along c). The plasmon is given for light polarised along c, where the crystal conducts best. That polarisation's ε₁ first rises through zero at 2.40 eV, but with an ε₂ of 7.8 that is too damped to count as a plasmon. The lowest zero that is sharp, or has little loss, is the plasmon at 14.36 eV.", "Up to 8 eV, the mean ε₂ of the transitions between bands has a local peak of 11 at 4.0 eV. For light polarised along c, the ε₂ of the transitions between bands is already over 1 at 0.3 eV, the lowest energy that is looked at, so no onset is given. A clear window, in which it stays under 1 just above the plasmon, is looked for only where the plasmon lies under 5 eV.", "At 633 nm, by axis, ε is 3.7 + 19i across c and −4.0 + 10i along c. Depending on the polarisation, it reflects 50% across c and 52% along c, a contrast of 2 points.", "The absorption of a small sphere of it in water has no strong, clear peak between 0.5 and 5 eV, but rises to 48 μm² per μm³ by 5 eV. The sphere's plasmon needs ε₁ near −3.5 and a small ε₂.", "From 5.08 eV to 6.99 eV, ε₁ is negative for one polarisation and positive for another, and that is the widest of several such stretches. But to count as hyperbolic it has to be larger in size than ε₂ in both, and no such range is 0.05 eV wide. Within that stretch it comes nearest at 5.80 eV, where ε is 1.2 + 6.5i across c and −1.3 + 8.2i along c."]}, "run_times": {"this_property": ["r²SCAN single point with independent-particle optics (10 atoms, 384 k-points, 192-point k-mesh for the optics, 165 bands, k·p interpolation between the k-points): 1.7 min on 4 vCPUs (AMD EPYC)."]}}